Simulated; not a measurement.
{"series": "On the fivefold site of the (01-12) face of a trifluoride of corner-sharing octahedra, a metal atom takes 3 Me₂amd in exchange for the surface's halide", "what_changes": "the compound", "about": "These values are gathered from the members' own records, and the series may have further members that aren't given here. A pair of members is compared in the methods that have both. The methods disagree on it if two put it in opposite orders, each by more than any stated margin, and it's otherwise too close to tell if one is within that margin. Signs are counted likewise. A percentage is null where the mean size is within the margin. Agreement between methods doesn't show that they're right.", "quantities": [{"quantity": "the energy to take up the last ligand from its acid, in eV", "methods_and_checks": ["A model of a step in thermal atomic layer etching. Materials and reagents are varied systematically, so this pair needn't be a known or workable etch. Each value is the energy of its equation's right side less the left, so a large positive one is a very unfavourable step. What isn't in square brackets is a gas. Each gas is the one written molecule, though some would condense or form dimers, as those of Al and Ga do strongly. Plane-wave PAW DFT, with no zero-point terms. Learned potentials proposed the structures, r²SCAN+rVV10 converged them, and any other method is a single point on those. RPBE has no dispersion term, so can put a state that dispersion binds, as it does a large adsorbed molecule, far too high. This sort missed our check against the temperatures at which chlorosilanes and TiCl₄ begin to etch fluoride powders, which tests only an order. Over 17 cases, the energy of an atom's whole removal from one flat face in r²SCAN+rVV10 put 28 of 38 like pairs (74%) in the measured order, where the mark was 75% and chance gives 50%. Those cases rest on seven slabs, and no other ligand or sort of surface was tested. With two or more ligands on the atom, one search alone can miss a far lower form. "], "members": [{"member": "AlF₃", "note": "[Al with 2 Me₂amd] + H(Me₂amd) → [Al with 3 Me₂amd] + HF. With 3 Me₂amd, the Al atom has moved 2.1 Å from its site, and is already partly removed. Me₂amd is N,N'-dimethylacetamidinate. By a learned potential, the surface with 2 Me₂amd on its Al atom and 2 F fewer is metastable by about 2.5 eV.", "r²SCAN+rVV10": 1.1, "rev-vdW-DF2": 0.88, "ωB97M-V": 1.04}, {"member": "GaF₃", "note": "[Ga with 2 Me₂amd] + H(Me₂amd) → [Ga with 3 Me₂amd] + HF. With 3 Me₂amd, the Ga atom has moved 2.2 Å from its site, and is already partly removed. Me₂amd is N,N'-dimethylacetamidinate. By a learned potential, the surface with 3 Me₂amd on its Ga atom and 3 F fewer is metastable by about 3.5 eV.", "r²SCAN+rVV10": 0.8, "HSE06-D3(BJ)": 0.56, "rev-vdW-DF2": 0.53, "ωB97M-V": 0.72}]}, {"quantity": "the energy for the atom to leave with its ligands, in eV", "methods_and_checks": ["A model of a step in thermal atomic layer etching. Materials and reagents are varied systematically, so this pair needn't be a known or workable etch. Each value is the energy of its equation's right side less the left, so a large positive one is a very unfavourable step. What isn't in square brackets is a gas. Each gas is the one written molecule, though some would condense or form dimers, as those of Al and Ga do strongly. Plane-wave PAW DFT, with no zero-point terms. Learned potentials proposed the structures, r²SCAN+rVV10 converged them, and any other method is a single point on those. RPBE has no dispersion term, so can put a state that dispersion binds, as it does a large adsorbed molecule, far too high. This sort missed our check against the temperatures at which chlorosilanes and TiCl₄ begin to etch fluoride powders, which tests only an order. Over 17 cases, the energy of an atom's whole removal from one flat face in r²SCAN+rVV10 put 28 of 38 like pairs (74%) in the measured order, where the mark was 75% and chance gives 50%. Those cases rest on seven slabs, and no other ligand or sort of surface was tested. With two or more ligands on the atom, one search alone can miss a far lower form. "], "members": [{"member": "AlF₃", "note": "[Al with 3 Me₂amd] → [vacancy] + Al(Me₂amd)₃. With 3 Me₂amd, the Al atom has moved 2.1 Å from its site, and is already partly removed. By a learned potential, the surface with 3 Me₂amd on its Al atom and 3 F fewer is metastable by about 2.3 eV. In r²SCAN+rVV10 the vacancy can heal by 0.7 eV.", "r²SCAN+rVV10": 4.76, "HSE06-D3(BJ)": 4.09, "rev-vdW-DF2": 3.85, "RPBE": -0.11, "ωB97M-V": 4.81}, {"member": "GaF₃", "note": "[Ga with 3 Me₂amd] → [vacancy] + Ga(Me₂amd)₃. With 3 Me₂amd, the Ga atom has moved 2.2 Å from its site, and is already partly removed. By a learned potential, the surface with 3 Me₂amd on its Ga atom and 3 F fewer is metastable by about 3.5 eV. In r²SCAN+rVV10 the vacancy can heal by 1.1 eV.", "r²SCAN+rVV10": 5.01, "HSE06-D3(BJ)": 4.3, "rev-vdW-DF2": 4.07, "RPBE": 0.16, "ωB97M-V": 5.06}], "agreement": {"margin": 0.03, "all methods but RPBE": {"on_each_member's_sign": {"agree": 2, "disagree": 0}, "on_each_pair's_order": {"agree": 1, "disagree": 0}}, "all methods": {"on_each_member's_sign": {"agree": 1, "disagree": 1}, "on_each_pair's_order": {"agree": 1, "disagree": 0}}, "HSE06-D3(BJ) against r²SCAN+rVV10": {"on_each_member's_sign": {"agree": 2, "disagree": 0}, "on_each_pair's_order": {"agree": 1, "disagree": 0}, "mean_difference": -0.69, "mean_absolute_difference_as_percent_of_the_mean_size": 14.1, "mean_absolute_difference_in_changes_between_members_as_percent_of_their_mean_size": 16.0}, "rev-vdW-DF2 against r²SCAN+rVV10": {"on_each_member's_sign": {"agree": 2, "disagree": 0}, "on_each_pair's_order": {"agree": 1, "disagree": 0}, "mean_difference": -0.925, "mean_absolute_difference_as_percent_of_the_mean_size": 18.9, "mean_absolute_difference_in_changes_between_members_as_percent_of_their_mean_size": 12.0}, "ωB97M-V against r²SCAN+rVV10": {"on_each_member's_sign": {"agree": 2, "disagree": 0}, "on_each_pair's_order": {"agree": 1, "disagree": 0}, "mean_difference": 0.05, "mean_absolute_difference_as_percent_of_the_mean_size": 1.0, "mean_absolute_difference_in_changes_between_members_as_percent_of_their_mean_size": 0.0}, "RPBE against r²SCAN+rVV10": {"on_each_member's_sign": {"agree": 1, "disagree": 1}, "on_each_pair's_order": {"agree": 1, "disagree": 0}, "mean_difference": -4.86, "mean_absolute_difference_as_percent_of_the_mean_size": 99.5, "mean_absolute_difference_in_changes_between_members_as_percent_of_their_mean_size": 8.0}}}, {"quantity": "the energy of the whole removal from this site, in eV", "methods_and_checks": ["A model of a step in thermal atomic layer etching. Materials and reagents are varied systematically, so this pair needn't be a known or workable etch. Each value is the energy of its equation's right side less the left, so a large positive one is a very unfavourable step. What isn't in square brackets is a gas. Each gas is the one written molecule, though some would condense or form dimers, as those of Al and Ga do strongly. Plane-wave PAW DFT, with no zero-point terms. Learned potentials proposed the structures, r²SCAN+rVV10 converged them, and any other method is a single point on those. RPBE has no dispersion term, so can put a state that dispersion binds, as it does a large adsorbed molecule, far too high. This sort missed our check against the temperatures at which chlorosilanes and TiCl₄ begin to etch fluoride powders, which tests only an order. Over 17 cases, the energy of an atom's whole removal from one flat face in r²SCAN+rVV10 put 28 of 38 like pairs (74%) in the measured order, where the mark was 75% and chance gives 50%. Those cases rest on seven slabs, and no other ligand or sort of surface was tested. With two or more ligands on the atom, one search alone can miss a far lower form. "], "members": [{"member": "AlF₃", "note": "[surface] + 3 H(Me₂amd) → [vacancy] + Al(Me₂amd)₃ + 3 HF. In r²SCAN+rVV10 the vacancy can heal by 0.7 eV.", "r²SCAN+rVV10": 6.63, "HSE06-D3(BJ)": 5.96, "rev-vdW-DF2": 5.68, "RPBE": 4.79, "ωB97M-V": 6.41}, {"member": "GaF₃", "note": "[surface] + 3 H(Me₂amd) → [vacancy] + Ga(Me₂amd)₃ + 3 HF. In r²SCAN+rVV10 the vacancy can heal by 1.1 eV.", "r²SCAN+rVV10": 4.83, "HSE06-D3(BJ)": 4.19, "rev-vdW-DF2": 3.84, "RPBE": 3.1, "ωB97M-V": 4.66}], "agreement": {"margin": 0.03, "all methods but RPBE": {"on_each_member's_sign": {"agree": 2, "disagree": 0}, "on_each_pair's_order": {"agree": 1, "disagree": 0}}, "all methods": {"on_each_member's_sign": {"agree": 2, "disagree": 0}, "on_each_pair's_order": {"agree": 1, "disagree": 0}}, "HSE06-D3(BJ) against r²SCAN+rVV10": {"on_each_member's_sign": {"agree": 2, "disagree": 0}, "on_each_pair's_order": {"agree": 1, "disagree": 0}, "mean_difference": -0.655, "mean_absolute_difference_as_percent_of_the_mean_size": 11.4, "mean_absolute_difference_in_changes_between_members_as_percent_of_their_mean_size": 1.7}, "rev-vdW-DF2 against r²SCAN+rVV10": {"on_each_member's_sign": {"agree": 2, "disagree": 0}, "on_each_pair's_order": {"agree": 1, "disagree": 0}, "mean_difference": -0.97, "mean_absolute_difference_as_percent_of_the_mean_size": 16.9, "mean_absolute_difference_in_changes_between_members_as_percent_of_their_mean_size": 2.2}, "ωB97M-V against r²SCAN+rVV10": {"on_each_member's_sign": {"agree": 2, "disagree": 0}, "on_each_pair's_order": {"agree": 1, "disagree": 0}, "mean_difference": -0.195, "mean_absolute_difference_as_percent_of_the_mean_size": 3.4, "mean_absolute_difference_in_changes_between_members_as_percent_of_their_mean_size": 2.8}, "RPBE against r²SCAN+rVV10": {"on_each_member's_sign": {"agree": 2, "disagree": 0}, "on_each_pair's_order": {"agree": 1, "disagree": 0}, "mean_difference": -1.78, "mean_absolute_difference_as_percent_of_the_mean_size": 31.2, "mean_absolute_difference_in_changes_between_members_as_percent_of_their_mean_size": 6.1}}}, {"quantity": "the energy of the whole removal from the bulk crystal, in eV", "methods_and_checks": ["A model of a step in thermal atomic layer etching. Materials and reagents are varied systematically, so this pair needn't be a known or workable etch. Each value is the energy of its equation's right side less the left, so a large positive one is a very unfavourable step. What isn't in square brackets is a gas. Each gas is the one written molecule, though some would condense or form dimers, as those of Al and Ga do strongly. Plane-wave PAW DFT, with no zero-point terms. Learned potentials proposed the structures, r²SCAN+rVV10 converged them, and any other method is a single point on those. RPBE has no dispersion term, so can put a state that dispersion binds, as it does a large adsorbed molecule, far too high. This sort missed our check against the temperatures at which chlorosilanes and TiCl₄ begin to etch fluoride powders, which tests only an order. Over 17 cases, the energy of an atom's whole removal from one flat face in r²SCAN+rVV10 put 28 of 38 like pairs (74%) in the measured order, where the mark was 75% and chance gives 50%. Those cases rest on seven slabs, and no other ligand or sort of surface was tested. With two or more ligands on the atom, one search alone can miss a far lower form. "], "members": [{"member": "AlF₃", "note": "[Al's share of the crystal] + 3 H(Me₂amd) → Al(Me₂amd)₃ + 3 HF.", "r²SCAN+rVV10": 4.37, "HSE06-D3(BJ)": 3.87, "rev-vdW-DF2": 3.76, "RPBE": 3.36, "ωB97M-V": 4.2}, {"member": "GaF₃", "note": "[Ga's share of the crystal] + 3 H(Me₂amd) → Ga(Me₂amd)₃ + 3 HF.", "r²SCAN+rVV10": 3.0, "HSE06-D3(BJ)": 2.49, "rev-vdW-DF2": 2.32, "RPBE": 1.96, "ωB97M-V": 2.86}], "agreement": {"margin": 0.03, "all methods but RPBE": {"on_each_member's_sign": {"agree": 2, "disagree": 0}, "on_each_pair's_order": {"agree": 1, "disagree": 0}}, "all methods": {"on_each_member's_sign": {"agree": 2, "disagree": 0}, "on_each_pair's_order": {"agree": 1, "disagree": 0}}, "HSE06-D3(BJ) against r²SCAN+rVV10": {"on_each_member's_sign": {"agree": 2, "disagree": 0}, "on_each_pair's_order": {"agree": 1, "disagree": 0}, "mean_difference": -0.505, "mean_absolute_difference_as_percent_of_the_mean_size": 13.7, "mean_absolute_difference_in_changes_between_members_as_percent_of_their_mean_size": 0.7}, "rev-vdW-DF2 against r²SCAN+rVV10": {"on_each_member's_sign": {"agree": 2, "disagree": 0}, "on_each_pair's_order": {"agree": 1, "disagree": 0}, "mean_difference": -0.645, "mean_absolute_difference_as_percent_of_the_mean_size": 17.5, "mean_absolute_difference_in_changes_between_members_as_percent_of_their_mean_size": 5.1}, "ωB97M-V against r²SCAN+rVV10": {"on_each_member's_sign": {"agree": 2, "disagree": 0}, "on_each_pair's_order": {"agree": 1, "disagree": 0}, "mean_difference": -0.155, "mean_absolute_difference_as_percent_of_the_mean_size": 4.2, "mean_absolute_difference_in_changes_between_members_as_percent_of_their_mean_size": 2.2}, "RPBE against r²SCAN+rVV10": {"on_each_member's_sign": {"agree": 2, "disagree": 0}, "on_each_pair's_order": {"agree": 1, "disagree": 0}, "mean_difference": -1.03, "mean_absolute_difference_as_percent_of_the_mean_size": 27.8, "mean_absolute_difference_in_changes_between_members_as_percent_of_their_mean_size": 2.2}}}]}